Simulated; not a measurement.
{"formula": "Gd3ZrO", "space_group": "Pm-3m", "property": "Mössbauer parameters", "of": {"nucleus": "155Gd"}, "method": {"name": "r²SCAN", "program": "dft", "known_error": "In our tests its isomer shifts missed 17 measured ones by 0.02 mm/s on average, of a range of 0.7."}, "notes": ["The parameters are for atoms at rest. Velocities are for the γ ray of 86.5 keV. The coupling is eQVzz, for the ground level's tabulated quadrupole moment Q of +1270 mb (Stone, IAEA, INDC(NDS)-0833, 2021).", "The isomer shift is against a source in SmPd₃, from the density at the nucleus by a straight line that is fitted to the measured shifts of 17 sites. Thirteen of those sites are in closely related silicides, and none is in an oxide. In our tests on three metals, Vzz was 0.4 to 1.6 times the measured one.", "Spin–orbit coupling is left out, which can move the gradients at and beside Gd. In our tests it moved some heavy elements' by next to nothing, and Bi's in Bi₂Se₃ by over half.", "The gradients are those of the magnetic state, whose order, uneven filling of the orbitals or slight distortion can give a site a gradient or an asymmetry that the structure's symmetry forbids.", "A range runs over a site's atoms, which the magnetic state makes differ.", "The remaining notes are on the crystal's structure and ground state.", "r²SCAN can give a metal moments that are too large, or that the real one lacks, and can choose the wrong order."], "caution": "The crystal's structure or ground state is in some doubt; see the notes after the results.", "values": {"sites": {"Gd": {"isomer_shift_mm_per_s": {"from": 0.16, "to": 0.2}, "quadrupole_coupling_mm_per_s": {"from": -5.17, "to": -4.59}, "Vzz_1e21_V_per_m2": {"from": -11.7, "to": -10.4}, "asymmetry": {"from": 0.0, "to": 0.32}, "Vzz_axis": "along ⟨100⟩ (towards a neighbouring O)"}}}, "structure": {"cell": {"a": 4.906}, "sites": [["Gd", "3c", 0, 0.5, 0.5], ["Zr", "1a", 0, 0, 0], ["O", "1b", 0.5, 0.5, 0.5]], "relaxed_in": "r²SCAN", "starting_structure": "a calculated one from the Alexandria database"}, "ground_state": {"method": "r²SCAN", "program": "dft", "energy_above_hull_meV_per_atom": 122, "magnetic_order": "antiferromagnetic"}, "notes_on_the_results": {"notes": ["No hyperfine field is given, since in our tests at Eu and Gd its contact part was 3 to 8 times the whole measured field.", "The remaining notes are on the crystal's structure and ground state.", "In its magnetic order, a distortion strains the crystal by up to 1.0% and shifts atoms by up to 0.06 Å, which is averaged out in the structure that is given."]}, "run_times": {"this_property": ["r²SCAN single point with electric field gradients, 2 runs (10 atoms, spin-polarised): 47 s (810 k-points) and 78 s (1,690 k-points) on 16 vCPUs (AMD EPYC)."]}}